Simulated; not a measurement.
{"formula": "CaFeO2Cl", "space_group": "C2/m", "property": "magnetic ground state among collinear orders", "method": {"name": "r²SCAN+U (U = 2.5 eV on Fe)", "program": "dft", "known_error": "On oxides and halides with a U in our tests, it told rightly whether a magnet has a net moment or is an antiferromagnet in 158 of 184, missed measured ordered moments by 0.3 μB on average, and gave an order to 10 of 11 that really have none. Its competing phases and elements may have used one too. Put on one zero, their energies agreed within 0.13 meV per atom in nine of ten, but about one magnetic run in fifty ended in another state."}, "notes": ["The moments are spins alone, and a site's is that within a sphere whose radius is about 0.4 of its atom's shortest bond.", "A label such as O1 counts that element's sites, in the structure's order.", "In our tests on oxides, the gap in r²SCAN with a U missed measured ones by 0.5 eV on average, and was about as often too wide as too narrow."], "caution": "Some of these results are doubtful; see the notes after them.", "values": {"magnetic_order": "antiferromagnetic", "kind_of_order_is_decided_in_this_method": true, "net_moment_μB_per_formula_unit": 0.0, "site_moments_μB": {"Fe": [3.81, -3.81], "O1": [0.11, -0.11], "O2": [0.05, -0.05]}, "list_of_orders": [{"order": "spins opposed in all of the Fe–Fe pairs at 2.80 Å, half at 2.96 Å, all at 3.83 Å, all at 7.31 Å and none at 8.50 Å", "energy_meV_per_magnetic_atom": -99}, {"order": "spins opposed in all of the Fe–Fe pairs at 2.80 Å, half at 2.96 Å, all at 3.83 Å, none at 7.31 Å and none at 8.50 Å", "energy_meV_per_magnetic_atom": -99}, {"order": "the ground state's order (spins opposed in all of the Fe–Fe pairs at 2.80 Å, half at 2.96 Å, all at 3.83 Å, none at 7.31 Å and all at 8.50 Å)", "energy_meV_per_magnetic_atom": -99}, {"order": "spins opposed in none of the Fe–Fe pairs at 2.80 Å, half at 2.96 Å, all at 3.83 Å, all at 7.31 Å and none at 8.50 Å", "energy_meV_per_magnetic_atom": -81}, {"order": "parallel spins", "energy_meV_per_magnetic_atom": 0}]}, "structure": {"cell": {"a": 10.04, "b": 3.821, "c": 8.719, "beta": 103.37}, "sites": [["Ca", "4i", 0.1091, 0, 0.2932], ["Fe", "4i", 0.3632, 0, 1.0006], ["O", "4i", 0.1827, 0, 0.0536], ["O", "4i", 0.4754, 0, 0.8369], ["Cl", "4i", 0.1642, 0, 0.6256]], "relaxed_in": "r²SCAN+U (U = 2.5 eV on Fe)", "starting_structure": "a measured one from the Crystallography Open Database"}, "measured": ["The measured magnetic order is antiferromagnetic, by magnetometry, on single crystals (Rendenbach et al., Zeitschrift für Naturforschung B, 2020).", "A real order can be non-collinear, or repeat over a longer distance than any of the few arrangements that are calculated."], "ground_state": {"method": "r²SCAN+U", "program": "dft", "energy_above_hull_meV_per_atom": 0}, "notes_on_the_results": {"notes": ["By their coarse meshes of k-points, the list's energies can be several meV off.", "Spins are opposed in all of the Fe–Fe pairs at 2.75 Å and in half at 2.97 Å. The spins form (110) layers 1.0 to 2.6 Å apart, two up and two down. The pairs that O bridges at over 140° are Fe–O–Fe at 3.82 Å (146°), all opposed.", "This is the lowest state found from 14 collinear starts. The list's distances and energies, per Fe, are from rougher runs with fewer k-points, on the structure relaxed from parallel spins. With the two compared states relaxed and with the full k-points, this state lies 109 meV per Fe below parallel spins. The list leaves out further states, from −81 up."]}}